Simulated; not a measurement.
{"formula": "Ca3VN3", "space_group": "Cmcm", "property": "Seebeck coefficient against doping and temperature", "of": {"carriers": "holes"}, "method": {"name": "Boltzmann equation at a constant relaxation time, on r²SCAN's bands with spin–orbit coupling", "program": "The DFT code and BoltzTraP2 26.3.1"}, "notes": ["BoltzTraP2 interpolated the bands from 320 k-points that symmetry leaves distinct, and misses further points near the edges by about 2 meV.", "Each mass is that of one parabolic band with as many holes and the same conductivity or Seebeck coefficient. Those are of the holes alone, and count the undoped crystal's own among them.", "While one sign of carrier conducts, the coefficient depends on how the relaxation time changes with energy, and not on its length. The second set of values has scattering in proportion to the density of states, which in doped crystals missed measurements by more, nearly always falling short, and sometimes had the wrong sign.", "The highest power factor is sought among the dopings of 10¹⁷ to 10²¹ per cm³ that give the coefficient the carriers' own sign, and leave the Fermi level within 0.5 eV of the gap.", "Doping only moves the Fermi level in the static crystal's bands, which is crude at 10²¹ per cm³. Phonon drag and polarons are left out, and whether the crystal can be so doped or so heated isn't calculated."], "caution": "Some of these results are doubtful; see the notes after them.", "values": {"net_doping_per_cm3": [1e+18, 1e+19, 1e+20, 1e+21], "seebeck_coefficient_microvolt_per_K": {"300 K": [747, 549, 350, 141], "600 K": [774, 577, 378, 172], "900 K": [305, 575, 393, 189]}, "seebeck_coefficient_with_scattering_by_density_of_states_microvolt_per_K": {"300 K": [772, 574, 375, 169], "600 K": [798, 603, 404, 198], "900 K": [38, 575, 416, 211]}, "seebeck_coefficient_by_axis_microvolt_per_K": {"a": {"300 K": [656, 458, 257, 38], "600 K": [533, 491, 292, 81], "900 K": [-740, -548, 284, 127]}, "b": {"300 K": [666, 468, 268, 62], "600 K": [583, 512, 314, 111], "900 K": [-713, -394, 324, 156]}, "c": {"300 K": [748, 549, 350, 141], "600 K": [775, 577, 378, 172], "900 K": [450, 582, 394, 190]}}, "conductivity_over_relaxation_time_1e18_per_ohm_m_s": {"300 K": [0.02, 0.2, 2.0, 20], "600 K": [0.019, 0.19, 1.9, 18], "900 K": [0.04, 0.17, 1.7, 16]}, "conductivity_over_relaxation_time_by_axis_1e18_per_ohm_m_s": {"a": {"300 K": [0.00015, 0.0015, 0.014, 0.077], "600 K": [7.3e-05, 0.00067, 0.0064, 0.043], "900 K": [0.0078, 0.0017, 0.0043, 0.031]}, "b": {"300 K": [0.00017, 0.0016, 0.016, 0.094], "600 K": [8.9e-05, 0.00084, 0.0081, 0.06], "900 K": [0.007, 0.0017, 0.0059, 0.048]}, "c": {"300 K": [0.061, 0.61, 6.1, 59], "600 K": [0.056, 0.56, 5.6, 54], "900 K": [0.11, 0.52, 5.1, 49]}}, "undoped_seebeck_coefficient_microvolt_per_K": {"600 K": -23, "900 K": 19}, "undoped_seebeck_coefficient_with_scattering_by_density_of_states_microvolt_per_K": {"600 K": -578, "900 K": -233}, "undoped_seebeck_coefficient_by_axis_microvolt_per_K": {"a": {"600 K": -985, "900 K": -708}, "b": {"600 K": -970, "900 K": -686}, "c": {"600 K": 319, "900 K": 212}}, "undoped_conductivity_over_relaxation_time_1e18_per_ohm_m_s": {"600 K": 0.00078, "900 K": 0.036}, "undoped_conductivity_over_relaxation_time_by_axis_1e18_per_ohm_m_s": {"a": {"600 K": 0.00031, "900 K": 0.012}, "b": {"600 K": 0.0003, "900 K": 0.011}, "c": {"600 K": 0.0017, "900 K": 0.086}}, "undoped_carriers_of_each_sign_per_cm3": {"600 K": 1.9e+16, "900 K": 1.1e+18}, "fermi_level_below_the_valence_band_top_eV": {"300 K": [-0.17, -0.11, -0.05, 0.02], "600 K": [-0.38, -0.26, -0.14, 0.0], "900 K": [-0.56, -0.42, -0.24, -0.04]}, "conductivity_mass_in_electron_masses": {"300 K": [1.4, 1.4, 1.4, 1.4], "600 K": [1.5, 1.5, 1.5, 1.6], "900 K": [1.6, 1.6, 1.7, 1.7]}, "seebeck_mass_in_electron_masses": {"300 K": [7.1, 7.1, 7.0, 5.6], "600 K": [4.4, 4.4, 4.4, 3.7], "900 K": [3.3, 3.3, 3.3, 2.9]}, "highest_power_factor_over_relaxation_time_1e10_W_per_m_K2_s": {"300 K": 43, "600 K": 54, "900 K": 59}, "doping_at_that_power_factor_per_cm3": {"300 K": 6e+20, "600 K": 8e+20, "900 K": 1e+21}, "seebeck_coefficient_at_that_power_factor_microvolt_per_K": {"300 K": 188, "600 K": 193, "900 K": 193}, "gap_of_these_bands_eV": 1.06}, "structure": {"cell": {"a": 8.49, "b": 10.329, "c": 5.053}, "sites": [["Ca", "4c", 0, 0.1083, 0.25], ["Ca", "8g", 0.2138, 0.3848, 0.25], ["V", "4c", 0, 0.6973, 0.25], ["N", "4c", 0, 0.8728, 0.25], ["N", "8g", 0.1928, 0.6241, 0.25]], "relaxed_in": "r²SCAN", "starting_structure": "a measured one from the Crystallography Open Database"}, "ground_state": {"method": "r²SCAN", "program": "dft", "energy_above_hull_meV_per_atom": 0, "magnetic_order": "none"}, "notes_on_the_results": {"notes": ["The undoped crystal's own electrons and holes change the coefficient by 10 μV/K or more up to 10¹⁹ per cm³ at 900 K, and the second set's often at heavier doping and lower temperature too. Those values hang on the gap, and on giving electrons and holes the same relaxation time. r²SCAN usually makes a gap too narrow. HSE06 gives these bands a gap of 1.89 eV.", "The bands have a gap of 1.06 eV, against a gap of 1.06 eV without spin–orbit coupling.", "Within 0.3 eV of their top, the valence bands have maxima at the zone-boundary point k = (0, 0, 0.5) (one valley, shared by 2 bands). Here k is in the reciprocal axes of the conventional cell. Valleys with a barrier of under 15 meV between them count as one.", "The undoped values hang on the gap, and the coefficient above all on the assumption that electrons and holes have the same relaxation time. At 900 K the two sets disagree even in its sign, so the bands alone don't settle it. At 600 K they hold only for a perfect crystal, since a real one's defects can outnumber so few carriers. At 600 K the coefficient can be tens of μV/K off, since the sums count no state over 18 kT from the Fermi level. At 300 K the gap is too wide for the sums to give them.", "The values without an axis are for grains of all orientations side by side. It can conduct under 5% as well along a and along b as it does at best, so the coefficient there is of little use, and a few carriers of the other sign can set it.", "The remaining notes are on the crystal's structure and ground state.", "At its size, the gap in r²SCAN is typically 20 to 40% too narrow, by our tests, and can be under half the real one."], "on_the_method": {"known_error": "In our only tests with gaps over 1 eV in r²SCAN, on three oxides and TiCoSb, whose gaps reach 2.2 eV, it fell short of all 14 measured coefficients, typically by a third."}}, "run_times": {"this_property": ["r²SCAN+SOC single point with band energies, 3 runs (14 atoms, 48 k-points): from 19 s (bands at 42 k-points) to 50 s (bands at 184 k-points) on 16 vCPUs (AMD EPYC), summing to 1.9 min.", "BoltzTraP2, band interpolation and Boltzmann transport (14 atoms, 9 bands, 320 irreducible k-points): 6 s on 4 vCPUs (AMD EPYC).", "BoltzTraP2, band interpolation and search for valleys (14 atoms, 9 bands, 320 irreducible k-points): 4 s on 4 vCPUs (AMD EPYC).", "Together these used 31 vCPU-minutes."]}}